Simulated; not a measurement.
{"material": "Fm-3m ZrO₂(110), distorted by relaxation, on P4₂/mnm IrO₂(100)", "what": "A dielectric film's permittivity, and the inverse capacitance of its ideal interface, calculated in r²SCAN+rVV10", "check_against_measurements": "The interface capacitance from this method failed its check against measurements, so it is only an ideal, abrupt interface's and shouldn't be taken for a real device's. On six measured capacitors it did worse than guessing, being about 60 m²/F too low for two of amorphous Al₂O₃, for which sapphire stood in, and from 7 too low to 9 too high for the others. The permittivities were far better than guessing, but also missed the bars that were set beforehand: the static one through a few crystals with soft modes, and the electronic one narrowly.", "cell": {"method": "Both lattices are from r²SCAN+rVV10 in VASP, and the electrode is strained to fit the film. This is the pair's smallest fit, whose faces needn't be those that would grow. The learned potential PET-MAD, with D3's dispersion, relaxed 32 placings and chose the endings and how the two lie. r²SCAN+rVV10 in our DFT code then relaxed the stack to 0.01 eV/Å, within any symmetry that it nearly had, and with the electrode's last 3 Å held where that potential left it. The DFT runs have no spin. It wasn't searched for unstable modes, and nothing tests whether the two would react.", "film": {"bulk_lattice_lengths_A": [5.081, 5.081, 5.081], "atoms": 108, "thickness_between_outer_atoms_A": 21.0, "plane_at_the_interface_before_relaxing": "3 Zr and 6 O"}, "electrode": {"bulk_lattice_lengths_A": [4.47, 4.47, 3.159], "atoms": 72, "thickness_between_outer_atoms_A": 13.3, "plane_at_the_interface_before_relaxing": "4 O", "strain_in_the_plane": "−1.5% and −1.6%"}, "shortest_distance_across": "1.93 Å, from the electrode's Ir to the film's O"}, "warnings": ["Some of these results are doubtful; see the notes after them."], "definitions": "The permittivity is along the film's normal. For a film of thickness t, 1/C per area is t/(ε ε₀) plus this one interface's inverse capacitance, and a capacitor's other interface adds its own. t counts from where the film would begin if all its atoms had the density of its middle, and each Å by which that plane is moved into the film adds 11.29/ε m²/F. A negative value only means that the film acts thinner than t. The added oxide thickness is the same quantity in Å of SiO₂. The electrode's imperfect screening is included. A small part of that, the Fermi level's rise within its bands, was worked out from its levels outside the program. Here t counts from 0.67 Å above the electrode's highest atom. Our DFT code's own output counts t from the input's dielectric_boundary, midway between the two sides, and lacks that small part, so it prints another value.", "with_relaxed_ions": {"method": "r²SCAN+rVV10, on 4×3 k-points with 0.15 eV of Gaussian smearing. A charged sheet over the film draws in 3×10¹² electrons per cm², and the values come from a straight line through the potential's change in the film. The ions relax in its field, at 0 K, with the film free along its normal and in shear but clamped in its plane. Constant forces cancel those that the first relaxation left.", "program": "Our DFT code (PAW, 500 eV)", "known_error": "The permittivity was a median of 4% from measurements at room temperature, on 39 crystals, but four of the five measured above 30 came out 18 to 110% too high. The inverse capacitance failed its check, and in trials on about 40 stacks a thicker film, a tighter relaxation or an electrode's finer k-mesh moved it by up to 0.8 m²/F, but for one that then fell into another structure.", "warnings": ["Some of these results are doubtful; see the notes after them."], "why_null": "The film is too thin or uneven for one permittivity, which varies by 15% in its middle.", "errors_from_the_lines_bend_and_any_leak_alone": {"permittivity": 8.0, "inverse_capacitance_m2_per_F": 0.3}, "static_permittivity": null, "inverse_interface_capacitance_m2_per_F": 1.1, "added_oxide_thickness_A": 0.4, "notes_on_the_results": {"warnings": ["The gate stack's results may be inaccurate because the permittivity varies by 14.9% near the middle of the film. Use a thicker film of one material.", "So high a permittivity rests on a soft mode, and is very sensitive to the lattice and the temperature."]}}, "with_frozen_ions": {"method": "r²SCAN+rVV10, on 4×3 k-points with 0.15 eV of Gaussian smearing. A charged sheet over the film draws in 3×10¹² electrons per cm², and the values come from a straight line through the potential's change in the film. The ions are frozen.", "program": "Our DFT code (PAW, 500 eV)", "known_error": "The permittivity was 5% too high on average, against 36 measured crystals. This inverse capacitance wasn't compared with measurements. A k-mesh twice as fine moved it by up to 0.3 m²/F on ten electrodes. VASP repeated it within 0.5 on five of the six stacks that had a value in both codes.", "errors_from_the_lines_bend_and_any_leak_alone": {"permittivity": 0.02, "inverse_capacitance_m2_per_F": 0.09}, "electronic_permittivity": 5.31, "inverse_interface_capacitance_m2_per_F": 2.4, "added_oxide_thickness_A": 0.8}, "bulk_crystal": {"method": "The dielectric response of the film's bulk crystal in r²SCAN+rVV10, along the film's normal, at 0 K and in a fixed cell", "program": "our DFT code", "known_error": "Against measurements, the electronic value was 5% too high on average (41 crystals). The static one was a median of 5% off (43), but up to 60% too high where a mode is soft, and over three times too high in rutile.", "pressure_at_this_lattice_GPa": -0.4, "static_permittivity": 37.8, "electronic_permittivity": 5.33}, "structure": {"about": "As relaxed above. The first 108 atoms are the film's.", "cell_in_the_plane_A": [[3.593, 5.081], [-7.185, 5.081]], "symbols": "Zr O O Zr O O Zr O O Zr O O Zr O O Zr O O Zr O O Zr O O Zr O O Zr O O Zr O O Zr O O Zr O O Zr O O Zr O O Zr O O Zr O O Zr O O Zr O O Zr O O Zr O O Zr O O Zr O O Zr O O Zr O O Zr O O Zr O O Zr O O Zr O O Zr O O Zr O O Zr O O Zr O O Zr O O Zr O O Zr O O O Ir O O Ir O O Ir O O Ir O O Ir O O Ir O O Ir O O Ir O O Ir O O Ir O O Ir O O Ir O O Ir O O Ir O O Ir O O Ir O O Ir O O Ir O O Ir O O Ir O O Ir O O Ir O O Ir O O Ir O", "positions_A": "-1.81 7.15 40.56; -3.60 8.44 40.83; -3.60 6.01 40.89; -3.60 4.66 39.27; -1.81 5.83 39.01; -5.40 3.32 38.99; -1.81 7.56 37.02; -3.60 9.10 37.21; -3.61 6.57 37.07; -3.60 5.08 35.42; -1.81 6.14 35.32; -5.40 3.61 35.34; -1.80 7.67 33.49; -3.60 9.17 33.55; -3.59 6.63 33.51; -3.60 5.15 31.75; -1.79 6.21 31.71; -5.40 3.66 31.72; -1.81 7.67 29.92; -3.61 9.19 29.91; -3.63 6.65 29.97; -3.59 5.11 28.11; -1.88 6.22 28.16; -5.35 3.68 28.13; -1.80 7.71 26.35; -3.64 9.19 26.41; -3.56 6.63 26.19; -3.51 5.18 24.45; -1.59 6.25 24.43; -2.01 8.72 24.55; -1.72 7.71 22.81; -3.63 9.12 22.45; -3.51 6.70 22.87; -3.54 5.59 20.99; -1.93 6.88 20.43; -3.63 4.01 19.86; -5.40 7.15 40.56; -0.01 3.36 40.83; -0.01 0.93 40.89; -3.60 9.74 39.27; -5.40 5.83 39.02; 1.78 3.32 38.99; 1.79 2.48 37.02; -0.01 4.01 37.21; -0.01 1.49 37.07; -0.01 0.00 35.42; -5.40 6.14 35.30; 1.79 3.61 35.34; 1.78 2.58 33.50; 0.00 4.09 33.54; -0.02 1.55 33.52; -0.01 0.06 31.76; -5.41 6.20 31.76; 1.79 3.66 31.73; 1.79 2.63 29.93; -0.05 4.12 29.94; 0.01 1.57 29.93; 0.01 0.11 28.14; -5.35 6.23 28.08; 1.69 3.68 28.13; 1.83 2.61 26.36; -0.05 4.11 26.24; 0.03 1.57 26.26; 3.53 5.14 24.52; -5.40 6.15 24.45; 1.90 3.62 24.54; 1.71 2.45 22.82; 0.39 4.07 22.53; -0.25 1.59 23.00; -0.07 0.14 20.80; -5.50 6.07 21.40; 1.66 4.47 20.18; -1.81 2.07 40.56; -3.60 3.36 40.83; -0.01 6.01 40.88; -0.01 4.66 39.26; 1.79 5.83 39.01; -1.81 3.32 38.99; -1.81 2.48 37.02; -3.60 4.01 37.21; -0.01 6.57 37.07; -0.01 5.08 35.42; 1.78 6.14 35.32; -1.81 3.61 35.34; -1.81 2.58 33.49; -3.62 4.09 33.55; -0.01 6.63 33.52; -0.01 5.14 31.75; -1.81 1.12 31.71; -1.82 3.66 31.74; -1.80 2.63 29.90; -3.57 4.11 29.92; 0.00 6.65 29.87; -0.02 5.18 28.10; 1.84 6.22 28.12; -1.79 3.67 28.09; -1.81 2.59 26.27; -3.57 4.11 26.23; -0.05 6.71 26.55; 0.07 5.01 24.40; 1.66 6.10 24.81; -1.81 3.64 24.34; -1.71 2.89 22.39; -3.96 4.16 22.67; 0.20 6.73 22.43; -0.14 5.46 20.78; -0.78 2.04 20.54; -1.77 4.81 21.81; -1.49 6.53 6.00; -0.15 7.48 7.01; -0.28 5.66 7.86; -1.16 8.19 8.48; -2.82 7.46 9.30; 0.95 6.70 10.16; -1.74 6.70 10.75; -0.12 7.46 11.61; -0.30 5.67 12.46; -1.21 8.23 13.04; -2.83 7.46 13.89; 0.96 6.70 14.71; -1.74 6.70 15.32; -0.11 7.45 16.15; -0.24 5.63 16.90; -1.17 8.20 17.59; -2.75 7.44 18.51; 0.72 6.72 19.18; 2.10 3.99 6.00; 3.45 4.94 7.01; -3.87 8.21 7.86; 2.44 5.65 8.48; 0.77 4.92 9.30; -2.64 9.24 10.16; 1.86 4.15 10.75; 3.47 4.92 11.60; -3.90 8.22 12.46; 2.40 5.67 13.04; 0.79 4.91 13.89; -2.65 9.24 14.75; 1.85 4.16 15.37; 3.48 4.92 16.22; -3.85 8.18 17.04; 2.44 5.68 17.68; 0.77 4.91 18.39; -2.67 9.31 19.29; -3.28 3.99 6.00; -1.94 4.94 7.01; -2.07 3.12 7.86; -2.95 5.65 8.48; -4.61 4.92 9.30; -0.84 4.16 10.16; -3.54 4.16 10.75; -1.92 4.92 11.61; -2.09 3.14 12.45; -3.01 5.68 13.04; -4.63 4.93 13.90; -0.84 4.15 14.71; -3.55 4.16 15.33; -1.91 4.91 16.15; -2.03 3.09 16.93; -2.92 5.65 17.63; -4.56 4.88 18.41; -0.93 4.29 19.24; 0.31 1.45 6.00; 1.65 2.40 7.01; -5.67 5.66 7.86; 0.64 3.11 8.48; -1.02 2.38 9.30; -4.43 6.70 10.16; 0.06 1.61 10.75; 1.68 2.38 11.60; -5.69 5.68 12.46; 0.61 3.13 13.04; -1.01 2.37 13.88; -4.45 6.71 14.75; 0.06 1.61 15.35; 1.67 2.37 16.23; -5.66 5.67 17.01; 0.61 3.07 17.71; -1.12 2.42 18.55; -4.36 6.67 19.31"}, "notes_on_the_results": {"warnings": ["In the film's middle, bonds have changed by 0.11 Å rms and the spacing by +0.5%. So it is no longer quite the named crystal."]}, "run_times": ["structure search with the learned potential PET-MAD and D3 (180 atoms): 695 s on 16 vCPUs (AMD EPYC).", "r²SCAN+rVV10 relaxation of the stack in our DFT code (180 atoms): 441 s on 32 vCPUs (AMD EPYC).", "r²SCAN+rVV10 gating of the stack with frozen ions in our DFT code (180 atoms): 601 s on 32 vCPUs (AMD EPYC).", "r²SCAN+rVV10 gating of the stack with relaxed ions in our DFT code (180 atoms): 2,003 s on 60 vCPUs (Intel Xeon).", "r²SCAN+rVV10 dielectric response of the bulk crystal in our DFT code (3 atoms): 14 s on 16 vCPUs (AMD EPYC)."]}